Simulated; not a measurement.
{"formula": "ZnP4", "space_group": "P4_12_12", "property": "second-order optical susceptibility", "method": {"name": "the symmetry of the structure as r²SCAN relaxed it, within 0.03 Å", "program": "dft", "known_error": "It is exact for that structure, but the relaxation can lose a weak distortion, and can't find one that the starting structure's symmetry forbids."}, "notes": ["It is zero at low frequency, since the point group allows only d₁₄ = −d₂₅, which Kleinman's symmetry forbids there. At higher frequencies d₁₄ needn't be zero.", "The remaining notes are on the crystal's structure and ground state.", "The gap in r²SCAN is typically 20 to 30% too narrow, by our tests."], "caution": "Some of these results are doubtful; see the notes after them.", "structure": {"cell": {"a": 5.021, "c": 14.531}, "sites": [["Zn", "4a", 0.1969, 0.1969, 0], ["P", "8b", 0.0122, 0.8988, 0.1251], ["P", "8b", 0.0748, 0.6813, 0.799]], "relaxed_in": "r²SCAN", "starting_structure": "a calculated one from the Materials Project"}, "values": {"powder_d_pm_per_V": 0.0, "largest_d_with_pump_and_harmonic_polarised_alike_pm_per_V": 0.0}, "ground_state": {"method": "r²SCAN", "program": "dft", "energy_above_hull_meV_per_atom": 57, "magnetic_order": "none"}, "notes_on_the_results": {"notes": ["A vibration at Γ is imaginary, at 25i cm⁻¹, so in r²SCAN the crystal would distort, unless zero-point motion or heat holds it. The values are for the structure as it stands."]}}